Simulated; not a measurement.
{"formula": "Ca2IrPd3Ge4", "space_group": "P-4m2", "property": "orbital make-up of the electronic states", "method": {"name": "r²SCAN, with Löwdin's projections of the states", "program": "our DFT code", "known_error": "In our tests on 61 crystals, our DFT code and VASP agreed within 0.05 eV on a centre and 1 point on a share nine times in ten, but another choice of orbitals often changes a share by 10 to 60% of itself, and typically moves a centre by 0.1 eV, or by 0.3 for an early metal's d and 0.7 for a metal's p."}, "notes": ["Our DFT code projects the states on free atoms' orbitals, made orthogonal by Löwdin's method, and our own script averages over energy, so counts and shares are approximate.", "A shell's centre is the mean energy of the middle 80% of its filled states, over all its element's atoms, and its marks are the means around their 10% and 90% points. Its count includes its share of the bonds, so a formally empty shell has one too.", "Energies are from the Fermi level, and states are counted down to −12 eV, or −17 for Ge 4s and Ge 4p. A shell may have gaps between its marks, so its centre is a mean and needn't be a level. Weight in a distant band can pull a mark far out, and the centre too.", "Densities of states are of both spins, and are converged to about 5%, except beside narrow peaks and in dips. Those at the Fermi level are averaged over about 0.1 eV, so beside a steep edge they take in its tail.", "The rest of the states lies in shells that aren't named, such as most elements' outer s, or in no orbital, as between the atoms. Most metals' empty p shells aren't projected on, so their neighbours' counts and shares take in part of that weight.", "The empty d shell of Ca is projected on for the shares, and not for the counts.", "The d shell of Ca is wide enough to take in part of the neighbours' states, so its weight at the Fermi level can be too high.", "These states are calculated without spin–orbit coupling, which would split Ir 5d."], "values": {"filled_shells": {"Ir 5d": {"electrons_per_atom": 8.2, "centre_eV": -3.17, "lower_mark_eV": -5.5, "upper_mark_eV": -1.5}, "Pd 4d": {"electrons_per_atom": 9.3, "centre_eV": -3.83, "lower_mark_eV": -5.5, "upper_mark_eV": -2.1}, "Ge 4s": {"electrons_per_atom": 1.5, "centre_eV": -8.99, "lower_mark_eV": -10.9, "upper_mark_eV": -2.5}, "Ge 4p": {"electrons_per_atom": 3.0, "centre_eV": -3.58, "lower_mark_eV": -6.4, "upper_mark_eV": -0.6}}, "states_at_the_fermi_level_per_eV_per_atom": 0.38, "mean_states_per_eV_per_atom_in_ranges_from_the_fermi_level": {"−1.5 to 0 eV": 0.41, "−0.3 to 0 eV": 0.36, "0 to 0.3 eV": 0.44, "0 to 1.5 eV": 0.42}, "shares_at_the_fermi_level_percent": {"Ge 4p": 39, "Pd 4d": 18, "Ca 3d": 16, "Ir 5d": 14, "Ge 4s": 5, "the rest": 9}, "states_at_the_fermi_level_per_eV_per_atom_of_its_element": {"Ca 3d": 0.29, "Ir 5d": 0.52, "Pd 4d": 0.23, "Ge 4s": 0.045, "Ge 4p": 0.37}}, "structure": {"cell": {"a": 4.143, "c": 10.708}, "sites": [["Ca", "2g", 0, 0.5, 0.2518], ["Ir", "1a", 0, 0, 0], ["Pd", "1b", 0.5, 0.5, 0], ["Pd", "2g", 0, 0.5, 0.6386], ["Ge", "1c", 0.5, 0.5, 0.5], ["Ge", "1d", 0, 0, 0.5], ["Ge", "2g", 0, 0.5, 0.8702]], "relaxed_in": "r²SCAN", "starting_structure": "a calculated one from the Alexandria database"}, "ground_state": {"method": "r²SCAN", "program": "our DFT code", "energy_above_hull_meV_per_atom": 33, "magnetic_order": "none"}, "notes_on_the_results": {"notes": ["Within 1.5 eV of the Fermi level the density of states, per eV and atom and averaged over about 0.1 eV, is highest (0.51) at −0.60 eV. Within 1.5 eV of the Fermi level it is lowest (0.27) at +1.40 eV."]}, "run_times": {"this_property": ["Our DFT code, r²SCAN single point with density of states, 2 runs (10 atoms, 324 k-points, 1,536-point k-mesh for the density of states): 27 to 31 s each on 16 vCPUs (AMD EPYC).", "Of these, the runs added for the analysis of the shells (methods run: r²SCAN) used 8.3 vCPU-minutes.", "Of these, the runs added for the analysis of the Fermi level (methods run: r²SCAN) used 7.2 vCPU-minutes.", "A calculation may also rest on runs that weren't added for it."]}}